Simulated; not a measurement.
{"material": "amorphous SiO₂/largely crystalline HfO₂ with an oxide layer of P, at 3.6×10¹⁴ cations/cm²", "family": "thinner and thicker dipole layers between amorphous silica and largely crystalline hafnia", "design": {"dopant": "P", "codopant": null, "share": 50, "cations": 4}, "added_cations_1e14_per_cm2": {"P": 3.63}, "method": "Learned potentials made this structure. NEP89 quenched the two films, and PET-MAD relaxed them, and then, with every mass set to 25 u, melted the middle of the stack at 5000 K, held it at 3200 K for 4.5 ps, cooled it to 1400 K in 9 ps and then to 100 K, and relaxed it. r²SCAN at 500 eV (PAW, Γ point, dipole correction) then relaxed it for up to 12 steps, towards 0.12 eV/Å. Atoms tagged 0 stayed where the potentials put them, and those tagged 2 moved as one body. The undoped stacks' and crystalline oxides' values were calculated beforehand in the DFT code, with the same PAW files. A threshold shift is the vacuum step of a blank, which is the same stack with a layer of HfO₂, less this stack's. In trials with P alone, at eight cations a cell, no chain of bonds joined the silica to the hafnia in 3 of 16 cells. The shift of such a cell is that of two separate faces with the oxide between them, and not of a bonded gate stack. The blank's layer has as many cations as this one. What HSE06 adds to the blank is taken from a blank with eight. No cell was tested for whether bonds still join the silica to the hafnia.", "check_against_measurements": "At this dose the method failed its check. With La, Al and Y, mean shifts from the blank were 0.165 V off, where predicting no shift gives 0.166, though the three came out in the measured order. From the stack with no layer, which wasn't the check's zero, they were 0.05 V off. The measured values were interpolated or scaled from other doses, and the other elements and quantities are unchecked at this one. No measured shift was compared for P.", "limits": "There is no silicon channel, gate metal or fixed charge, and the layer was put at the interface by hand. The potentials have no explicit long-range electrostatics. PET-MAD's energies favour large dipoles more than r²SCAN's do, so it probably exaggerates differences between layers. The slab's free faces can set its gap. The melt's height is fixed by an assumed volume for each oxide, which the added thickness mostly repeats.", "note": "This is one small glass. Its step scatters from glass to glass by 0.6 to 1.2 V, depending on the layer, so only the mean of many is a prediction. A state's shares are as the DFT code divides it among the atoms, and another division would give other shares.", "zero_of_the_shifts": "The blank only adds HfO₂ to HfO₂, which should shift nothing, yet its vacuum step lies 0.21 ± 0.05 V from that of the stack with no layer, for an unknown cause. So the zero of these shifts is unsure by about that much, and those from the blank were mostly more negative than the measured ones.", "threshold_shift_of_all_cells_V": {"mean": -0.43, "standard_error": 0.091, "cells": 123, "mean_from_the_stack_with_no_layer": -0.207}, "r2SCAN": {"vacuum_step_hafnia_less_silica_eV": -0.664, "slab_gap_eV": 4.284, "highest_filled_state_shares": {"O": 0.94, "Si": 0.0, "Hf": 0.06, "P": 0.0}, "lowest_empty_state_shares": {"O": 0.57, "Si": 0.4, "Hf": 0.03, "P": 0.0}, "threshold_shift_V": -1.202, "largest_force_left_eV_per_angstrom": 0.05, "dopants": {"P": {"effective_coordination_number": 3.96, "oxygen_bond_angstrom": 1.54, "share_of_its_oxygens_on_Si": 0.12, "share_of_its_oxygens_on_Hf": 0.88}}, "Si_O_Si_bridges": 45, "oxygens_on_one_Si": 5, "O_O_bonds": 0}, "structure_from_the_learned_potentials": {"cell_angstrom": [10.5, 10.5, 28.0], "elements": "O Si O O Si Si O O O O O Si O Si O Si O O Si O O O O Si Si O Si O Si O Si O O O Si Si O O Si O O O Si O Si O Si Si Si O O O Si Si O O O Si O O O O O O O Si O O O O O O O O O Hf Hf O O O O O O O O Hf O O O O O O O Hf O O O O O O Hf Hf O O O O Hf O Hf Hf O O O Hf Hf O O O O Hf O O O Hf O Hf O O O Hf Hf Hf O Hf O Hf O Hf Hf Hf Hf O O Hf O O P P P O O O O O O O O P", "tags": "10000011001001100010110110111100101010111001000100110000111000100000101021221112222212211222121221111221111112211112122111212222222222111122111111111111111111", "positions_angstrom": [[8.518, 9.312, 9.477], [5.124, 1.172, 6.048], [5.323, 3.706, 8.386], [8.865, 1.651, 5.75], [7.66, 2.62, 6.269], [10.136, 1.412, 6.721], [7.634, 1.52, 12.215], [3.538, 0.372, 10.364], [8.237, 4.099, 6.017], [4.528, 6.225, 8.392], [0.266, 8.741, 12.242], [8.641, 9.618, 7.877], [7.549, 8.554, 5.026], [3.479, 1.009, 11.889], [3.099, 2.581, 11.725], [0.167, 6.698, 8.412], [8.772, 8.165, 7.175], [3.753, 8.69, 8.852], [2.845, 9.979, 9.234], [9.89, 0.076, 7.599], [1.35, 4.52, 11.6], [5.025, 1.045, 12.395], [0.75, 8.021, 7.615], [8.702, 6.945, 12.781], [0.485, 8.534, 10.74], [2.434, 0.303, 7.911], [7.314, 8.709, 10.442], [8.064, 7.939, 11.665], [2.308, 3.536, 10.72], [3.288, 4.394, 9.776], [5.025, 7.752, 8.436], [9.002, 6.321, 5.207], [6.134, 1.845, 10.108], [10.246, 2.674, 7.749], [9.164, 1.897, 11.879], [6.013, 2.256, 8.582], [10.191, 0.992, 12.664], [3.163, 4.462, 6.988], [10.31, 2.817, 9.366], [1.366, 2.6, 9.772], [6.502, 9.924, 11.065], [3.552, 1.296, 5.667], [1.809, 5.321, 6.686], [2.5, 0.199, 12.839], [9.44, 5.14, 6.235], [1.423, 5.681, 8.239], [2.34, 0.419, 6.301], [10.231, 4.58, 11.499], [8.935, 7.883, 5.567], [7.305, 10.165, 7.153], [1.448, 9.433, 9.892], [9.443, 3.439, 12.314], [4.047, 4.688, 8.38], [1.264, 8.144, 6.066], [5.156, 1.198, 7.685], [0.493, 4.634, 5.966], [6.264, 7.867, 9.523], [6.327, 0.975, 11.465], [9.401, 1.782, 10.238], [9.471, 5.82, 7.713], [0.996, 1.225, 5.896], [10.416, 8.448, 5.162], [9.732, 5.982, 12.052], [2.024, 6.709, 5.82], [6.22, 2.295, 5.557], [6.49, 9.203, 6.105], [7.465, 2.416, 7.873], [5.609, 8.139, 6.96], [10.454, 7.258, 9.918], [2.268, 9.375, 5.779], [9.896, 4.31, 9.909], [5.518, 10.246, 5.37], [4.336, 5.04, 22.924], [0.39, 4.754, 19.244], [6.82, 10.289, 21.157], [8.295, 3.289, 22.543], [6.544, 4.842, 17.57], [2.839, 5.38, 19.074], [6.956, 7.7, 15.158], [1.57, 3.286, 21.158], [4.338, 8.538, 22.921], [6.817, 3.29, 21.161], [9.542, 3.298, 20.956], [4.338, 1.539, 22.921], [0.992, 8.472, 15.284], [5.705, 5.04, 21.451], [4.295, 10.291, 20.964], [5.73, 6.769, 17.402], [5.448, 1.299, 15.827], [1.57, 6.786, 21.16], [1.896, 1.534, 22.971], [9.59, 1.541, 22.91], [5.389, 1.471, 19.177], [0.457, 5.036, 21.443], [8.124, 0.093, 17.172], [7.15, 8.54, 22.972], [1.895, 5.034, 22.973], [0.148, 1.557, 19.303], [0.282, 8.208, 19.207], [5.052, 3.494, 17.352], [0.796, 10.496, 13.906], [0.46, 8.535, 21.441], [4.292, 6.791, 20.965], [5.31, 8.62, 19.424], [2.843, 1.549, 18.874], [1.159, 1.222, 15.334], [9.144, 7.086, 18.827], [2.115, 3.707, 17.626], [4.953, 7.844, 15.831], [0.46, 1.535, 21.44], [7.151, 1.538, 22.971], [2.806, 8.701, 18.917], [3.318, 7.474, 16.895], [9.284, 10.353, 18.762], [4.02, 10.303, 18.905], [1.896, 8.537, 22.971], [10.242, 2.836, 17.166], [6.819, 6.789, 21.162], [1.573, 10.286, 21.155], [1.248, 1.587, 17.309], [7.645, 3.136, 17.381], [5.388, 5.099, 19.34], [9.589, 5.041, 22.917], [9.227, 3.16, 18.776], [9.59, 8.538, 22.912], [8.296, 6.787, 22.545], [4.29, 3.294, 20.966], [9.543, 6.79, 20.956], [7.148, 5.039, 22.974], [3.041, 3.285, 22.55], [8.296, 10.287, 22.541], [5.707, 1.538, 21.45], [9.546, 10.29, 20.956], [3.042, 10.285, 22.547], [8.156, 8.637, 19.113], [6.78, 1.397, 17.575], [0.554, 10.169, 17.572], [4.301, 7.014, 18.844], [3.042, 6.785, 22.55], [5.708, 8.539, 21.449], [3.914, 3.278, 18.884], [8.27, 5.236, 18.664], [8.103, 1.499, 19.241], [1.423, 8.304, 17.457], [9.442, 7.288, 14.214], [9.627, 7.828, 16.713], [9.915, 8.342, 15.277], [6.709, 6.263, 14.655], [4.552, 0.109, 16.026], [3.22, 0.342, 16.762], [5.285, 9.746, 17.165], [1.084, 6.148, 17.377], [9.465, 9.695, 14.802], [5.155, 6.247, 14.543], [4.412, 9.602, 14.881], [7.195, 5.199, 15.618], [7.393, 6.063, 13.273], [1.565, 5.014, 18.258]]}, "structure_after_r2SCAN": {"cell_angstrom": [10.5, 10.5, 28.0], "elements": "O Si O O Si Si O O O O O Si O Si O Si O O Si O O O O Si Si O Si O Si O Si O O O Si Si O O Si O O O Si O Si O Si Si Si O O O Si Si O O O Si O O O O O O O Si O O O O O O O O O Hf Hf O O O O O O O O Hf O O O O O O O Hf O O O O O O Hf Hf O O O O Hf O Hf Hf O O O Hf Hf O O O O Hf O O O Hf O Hf O O O Hf Hf Hf O Hf O Hf O Hf Hf Hf Hf O O Hf O O P P P O O O O O O O O P", "tags": "10000011001001100010110110111100101010111001000100110000111000100000101021221112222212211222121221111221111112211112122111212222222222111122111111111111111111", "positions_angstrom": [[8.476, 9.33, 9.466], [5.124, 1.172, 6.048], [5.323, 3.706, 8.386], [8.865, 1.651, 5.75], [7.66, 2.62, 6.269], [10.136, 1.412, 6.721], [7.559, 1.58, 12.193], [3.498, 0.41, 10.342], [8.237, 4.099, 6.017], [4.528, 6.225, 8.392], [0.446, 8.49, 12.294], [8.641, 9.618, 7.877], [7.549, 8.554, 5.026], [3.397, 1.038, 11.87], [3.043, 2.619, 11.735], [0.167, 6.698, 8.412], [8.772, 8.165, 7.175], [3.753, 8.69, 8.852], [2.838, 9.974, 9.234], [9.89, 0.076, 7.599], [1.3, 4.604, 11.524], [4.942, 1.041, 12.387], [0.75, 8.021, 7.615], [8.423, 6.768, 12.656], [0.579, 8.425, 10.774], [2.434, 0.303, 7.911], [7.275, 8.736, 10.42], [8.006, 7.909, 11.602], [2.259, 3.559, 10.71], [3.26, 4.37, 9.75], [5.025, 7.752, 8.436], [9.002, 6.321, 5.207], [6.078, 1.838, 10.103], [10.246, 2.674, 7.749], [9.113, 1.761, 11.786], [6.013, 2.256, 8.582], [10.018, 0.618, 12.384], [3.163, 4.462, 6.988], [10.254, 2.773, 9.359], [1.3, 2.583, 9.817], [6.469, 9.936, 11.074], [3.552, 1.296, 5.667], [1.809, 5.321, 6.686], [2.359, 0.235, 12.76], [9.44, 5.14, 6.235], [1.423, 5.681, 8.239], [2.34, 0.419, 6.301], [10.18, 4.486, 11.471], [8.935, 7.883, 5.567], [7.305, 10.165, 7.153], [1.459, 9.383, 9.903], [9.62, 3.222, 12.296], [4.047, 4.688, 8.38], [1.264, 8.144, 6.066], [5.156, 1.198, 7.685], [0.493, 4.634, 5.966], [6.24, 7.875, 9.518], [6.257, 0.984, 11.473], [9.294, 1.723, 10.138], [9.471, 5.82, 7.713], [0.996, 1.225, 5.896], [10.416, 8.448, 5.162], [9.474, 5.808, 11.972], [2.024, 6.709, 5.82], [6.22, 2.295, 5.557], [6.49, 9.203, 6.105], [7.465, 2.416, 7.873], [5.609, 8.139, 6.96], [10.452, 7.218, 9.926], [2.268, 9.375, 5.779], [9.805, 4.248, 9.891], [5.518, 10.246, 5.37], [3.9, 4.876, 22.649], [-0.026, 4.582, 18.96], [6.385, 10.125, 20.881], [7.86, 3.126, 22.268], [6.129, 4.673, 17.27], [2.414, 5.225, 18.818], [6.541, 7.518, 14.89], [1.135, 3.122, 20.882], [3.902, 8.374, 22.645], [6.382, 3.126, 20.886], [9.107, 3.134, 20.681], [3.903, 1.375, 22.646], [0.651, 8.343, 15.098], [5.27, 4.876, 21.176], [3.86, 10.127, 20.688], [5.296, 6.581, 17.103], [5.07, 1.094, 15.522], [1.135, 6.622, 20.884], [1.46, 1.37, 22.696], [9.155, 1.378, 22.634], [4.971, 1.304, 18.892], [0.021, 4.873, 21.167], [7.721, -0.047, 16.881], [6.714, 8.377, 22.697], [1.459, 4.87, 22.697], [-0.29, 1.404, 19.028], [-0.144, 8.04, 18.966], [4.668, 3.289, 17.075], [0.639, 10.285, 13.737], [0.024, 8.371, 21.165], [3.856, 6.628, 20.69], [4.898, 8.446, 19.138], [2.423, 1.393, 18.636], [0.813, 1.073, 15.122], [8.706, 6.94, 18.586], [1.724, 3.558, 17.35], [4.518, 7.659, 15.55], [0.025, 1.372, 21.164], [6.715, 1.374, 22.696], [2.403, 8.544, 18.668], [2.91, 7.31, 16.64], [8.851, 10.201, 18.486], [3.628, 10.14, 18.632], [1.46, 8.374, 22.696], [9.854, 2.705, 16.906], [6.384, 6.625, 20.886], [1.137, 10.123, 20.879], [0.846, 1.444, 17.093], [7.261, 2.993, 17.075], [4.968, 4.917, 19.046], [9.153, 4.878, 22.642], [8.813, 3.022, 18.492], [9.155, 8.374, 22.637], [7.861, 6.624, 22.269], [3.855, 3.131, 20.691], [9.107, 6.626, 20.68], [6.713, 4.875, 22.699], [2.605, 3.121, 22.275], [7.861, 10.124, 22.266], [5.272, 1.375, 21.174], [9.11, 10.126, 20.68], [2.607, 10.122, 22.272], [7.721, 8.49, 18.848], [6.382, 1.269, 17.287], [0.157, 10.017, 17.341], [3.89, 6.847, 18.572], [2.607, 6.621, 22.275], [5.273, 8.376, 21.174], [3.512, 3.116, 18.607], [7.836, 5.091, 18.373], [7.67, 1.352, 18.952], [1.013, 8.15, 17.248], [9.112, 7.1, 14.094], [9.248, 7.739, 16.505], [9.568, 8.229, 15.074], [6.274, 6.107, 14.342], [4.164, -0.074, 15.762], [2.859, 0.212, 16.527], [4.886, 9.542, 16.878], [0.674, 5.989, 17.11], [9.143, 9.548, 14.515], [4.732, 6.126, 14.16], [3.958, 9.421, 14.623], [6.698, 5.001, 15.283], [7.037, 5.938, 12.988], [1.155, 4.855, 17.985]]}, "run_times": ["melt and quench of 2 cells with the learned potential PET-MAD, 64 runs (158 atoms): 2,179 to 6,415 s each on 4 vCPUs (AMD EPYC, Intel Xeon).", "r²SCAN relaxation, 128 runs (158 atoms): 103 to 735 s each on 16 vCPUs (AMD EPYC, Intel Xeon).", "HSE06 single point, 4 runs (158 atoms): 361 to 470 s each on 16 vCPUs (AMD EPYC)."]}